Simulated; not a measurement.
{"formula": "Bi2MgS4", "space_group": "C2/m", "property": "large polarons", "method": {"name": "r²SCAN, by Fröhlich's model and Feynman's solution of it, from the band masses, the Born charges and the vibrations at Γ", "program": "dft", "known_error": "In our tests on six simple semiconductors and halides, the electrons' coupling lay within 20% of the value that follows from measurements in five (listed by Devreese, arXiv:cond-mat/0004497) and was half of it in CuCl (whose measured phonon we took from memory), and holes, edges of d or f bands and compounds of Pb, Bi or Po weren't tested."}, "notes": ["Spin–orbit coupling is left out. Where an edge is made of the levels of Bi, other than s levels, it can change that carrier's mass severalfold, and the other values change with the mass.", "Masses are in electron masses, at the polar phonons' energy from each band edge, and α is the Fröhlich coupling. The model leaves out short-range forces, which can trap a carrier whatever its α.", "Here k is in the reciprocal vectors of the cell that is given.", "The remaining notes are on the crystal's structure and ground state.", "Without spin–orbit coupling, the gap in r²SCAN of a compound of Pb, Bi or Po can be far wider than the real one, as it is in PbTe and Bi₂Te₃.", "With spin–orbit coupling a gap in r²SCAN is usually too narrow, so it needn't be nearer the real one than the gap without."], "caution": "Some of these results are doubtful; see the notes after them.", "structure": {"cell": {"a": 12.774, "b": 3.919, "c": 15.033, "beta": 114.83}, "sites": [["Bi", "4i", 0.222, 0, 0.37], ["Bi", "4i", 0.3532, 0, 0.1367], ["Mg", "2a", 0, 0, 0], ["Mg", "2c", 0, 0, 0.5], ["S", "4i", 0.0099, 0, 0.1717], ["S", "4i", 0.1659, 0, 0.6766], ["S", "4i", 0.3441, 0, 0.9605], ["S", "4i", 0.3936, 0, 0.5476]], "relaxed_in": "r²SCAN", "starting_structure": "a calculated one from the Open Quantum Materials Database"}, "values": {"electron_frohlich_coupling": null, "electron_polaron_binding_meV": null, "electron_polaron_mass_m_e": null, "hole_frohlich_coupling": null, "hole_polaron_binding_meV": null, "hole_polaron_mass_m_e": null, "mean_longitudinal_polar_phonon_meV": null}, "ground_state": {"method": "r²SCAN", "program": "dft", "energy_above_hull_meV_per_atom": 0, "magnetic_order": "none"}, "notes_on_the_results": {"notes": ["A polar vibration is so soft that the coupling depends on small errors in the forces. The lowest polar one lies at 9 cm⁻¹, and its kinetic energy is 75% Bi and 21% S. Adding (2.5 meV)² to the square of each vibration's energy changes the coupling by more than our limit of 8%.", "ε∞ is 8.25 and ε₀ is too large to be sure of, and 1/ε∞ − 1/ε₀, as a mean over directions, is 0.0967. The longitudinal polar modes that screen most lie between 4 and 39 meV. One mean stands for them only roughly. Of all this, only ε∞ counts as a value.", "Electrons, at a point near k = (0.67, 0, 0): the conductivity mass is 0.36, and α uses ⟨√m⟩² = 0.40. Summed over the polar modes, α is 1.77, and with a mean phonon of 21 meV the length √(ħ/2mω) is 21.3 Å. The polaron is bound by 37.7 meV, and its mass is 0.54. With the band's anisotropy, the coupling is taken to add to the polaron's mass as α = 2.08 would in a round band. By direction and band, the masses run from about 0.20 to 0.90 or more, so one mass stands for them only roughly. At 0.18 Å⁻¹ from this edge the band is still within 0.04 eV of it, where even the heaviest fitted mass would put it 0.14 eV away. So the band is flatter along that way than the model takes it to be, or has another valley there, and these carriers' values are rough. Another valley at a point near k = (0.43, 0, −0.46), 0.05 eV further from the gap, is left out. None of these numbers for the electrons counts as a value, since they rest on that soft vibration.", "Holes, at a point near k = (0, 0.11, 0.5): the conductivity mass is 0.96, and α uses ⟨√m⟩² = 1.0. Summed over the polar modes, α is 2.84, and with a mean phonon of 20 meV the length √(ħ/2mω) is 13.7 Å. The polaron is bound by 60.1 meV, and its mass is 1.8. None of these numbers for the holes counts as a value, since they rest on that soft vibration.", "The lowest vibration at Γ, at 9 cm⁻¹, is too near zero to tell whether the crystal would distort."]}, "run_times": {"this_property": ["r²SCAN DFPT Γ-point phonons, permittivity and Born charges with their ground state (14 atoms, 54 k-points, further k-points of its own for the field's response): 65 s on 16 vCPUs (AMD EPYC).", "r²SCAN DFPT Γ-point phonons with their ground state (14 atoms, 225 k-points): 88 s on 16 vCPUs (AMD EPYC).", "r²SCAN single point with band energies, 2 runs (14 atoms, 36 k-points): 12 s (bands at 197 k-points) and 25 s (bands at 393 k-points) on 16 vCPUs (AMD EPYC).", "r²SCAN single point with band energies, 4 runs (14 atoms, 36 k-points): from 8 s (bands at 1 k-point) to 10 s (bands at 10 k-points) on 4 vCPUs (AMD EPYC), summing to 36 s.", "Together these used 53 vCPU-minutes."]}}